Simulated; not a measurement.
{"formula": "BaLaCrTiO6", "space_group": "F-43m", "property": "infrared spectrum", "method": {"name": "r²SCAN+U (U = 1 eV on Cr and 1.4 eV on Ti), from the harmonic vibrations at Γ and the Born charges, with those charges from Berry phases, and with the electronic permittivity in HSE06", "program": "dft", "known_error": "In our tests of r²SCAN on 200 measured infrared and Raman lines of 41 crystals, half of the frequencies were within 1.6% and nine in ten within 7%, soft ones worst, but no intensity was compared with a measurement; none of those tests was on a magnet."}, "notes": ["In our tests HSE06's electronic permittivity was 5% below the measured one in MnO, and 7 to 25% below PBEsol+U's in four oxides.", "By symmetry, the optical modes are A1 + E, seen in Raman spectra alone; 6T2, seen in both Raman and infrared spectra; and 2T1, seen in neither.", "Only a few kinds of bond are examined in naming a mode's motion, so it may also stretch others.", "The magnetic order has less symmetry than the atoms, and the modes are averaged over its domains, so any splitting that it causes is left out.", "The lines are at their harmonic, transverse frequencies, and a negative one is imaginary. Stability away from Γ wasn't calculated. Intensities are areas, averaged over directions and for a mole of the formula as it's written. A relative one has the largest as 100, and is null where symmetry forbids the line. Only the main shares of the kinetic energy are given.", "The remaining notes are on the crystal's structure and ground state.", "In our tests on oxides, the gap in r²SCAN with a U missed measured ones by 0.5 eV on average, and was about as often too wide as too narrow.", "r²SCAN+U can choose the wrong magnetic order, or give one to a crystal that really has none."], "caution": "Some of these results are doubtful; see the notes after them.", "values": {"infrared_active_lines": 6, "strongest_line_cm-1": null, "as_calculated_for_the_unstable_structure": {"strongest_line_cm-1": 323, "its_intensity_km_per_mol": 7588, "total_intensity_km_per_mol": 14173, "highest_polar_longitudinal_frequency_cm-1": 731, "lines": [{"frequency_cm-1": -135, "symmetry": "T1", "relative_intensity": null, "raman_active": false, "kinetic_energy": "O 100%"}, {"frequency_cm-1": 36, "symmetry": "T2", "relative_intensity": 24, "raman_active": true, "kinetic_energy": "La 65%, O 25%"}, {"frequency_cm-1": 167, "symmetry": "T2", "relative_intensity": 9, "raman_active": true, "kinetic_energy": "Ba 67%, O 17%"}, {"frequency_cm-1": 305, "symmetry": "T1", "relative_intensity": null, "raman_active": false, "kinetic_energy": "O 100%"}, {"frequency_cm-1": 323, "symmetry": "T2", "relative_intensity": 100, "raman_active": true, "kinetic_energy": "Ti 40%, O 39%, Cr 18%"}, {"frequency_cm-1": 390, "symmetry": "T2", "relative_intensity": 0, "raman_active": true, "kinetic_energy": "Cr 54%, Ti 41%"}, {"frequency_cm-1": 424, "symmetry": "T2", "relative_intensity": 7, "raman_active": true, "kinetic_energy": "O 96%"}, {"frequency_cm-1": 534, "symmetry": "T2", "relative_intensity": 45, "raman_active": true, "kinetic_energy": "O 97%", "motion": "stretches Cr–O and Ti–O"}, {"frequency_cm-1": 557, "symmetry": "E", "relative_intensity": null, "raman_active": true, "kinetic_energy": "O 100%", "motion": "stretches Cr–O and Ti–O"}, {"frequency_cm-1": 779, "symmetry": "A1", "relative_intensity": null, "raman_active": true, "kinetic_energy": "O 100%", "motion": "stretches Cr–O and Ti–O"}]}}, "structure": {"cell": {"a": 7.877}, "sites": [["Ba", "4a", 0, 0, 0], ["La", "4b", 0.5, 0.5, 0.5], ["Cr", "4c", 0.25, 0.25, 0.25], ["Ti", "4d", 0.75, 0.75, 0.75], ["O", "24g", 0.5016, 0.25, 0.25]], "relaxed_in": "r²SCAN+U (U = 1 eV on Cr and 1.4 eV on Ti)", "starting_structure": "a calculated one from the Materials Project"}, "ground_state": {"method": "r²SCAN+U", "program": "dft", "energy_above_hull_meV_per_atom": 37, "magnetic_order": "antiferromagnetic"}, "notes_on_the_results": {"notes": ["No line or strength counts as a value, since the structure is unstable.", "The Born charges, as means over directions and each element's atoms, are 2.78 for Ba, 4.51 for La, 3.71 for Cr, 6.25 for Ti and −2.88 for O. A line's dipole needn't follow from the mean Born charges, since their principal values run from −4.43 to −1.93 for O. A flat surface's strongest phonon polariton, at which the permittivity is −1, lies at 693 cm⁻¹, and most of its motion is that of lines of higher frequency than the one at 323 cm⁻¹.", "An imaginary frequency means that in r²SCAN+U the crystal would distort along that vibration. Moving the atoms along the vibration at 135i cm⁻¹ would lower the space group to I-4, R3 or Cm, or further, depending on how its components are combined.", "The polar mode at 36 cm⁻¹ is so soft that a small error in the forces would move it far."]}, "run_times": {"this_property": ["r²SCAN+U finite-difference Γ-point phonons with their ground state (20 atoms, 64 k-points, spin-polarised): 4.0 min on 16 vCPUs (Intel Xeon).", "r²SCAN+U single point with Berry-phase polarisation (20 atoms, 144 k-points, spin-polarised): 54 s on 4 vCPUs (Intel Xeon).", "r²SCAN+U single point with Berry-phase polarisation, 14 runs (20 atoms, 144 k-points, spin-polarised): 32 to 89 s each on 16 vCPUs, summing to 13 min.", "HSE06 single point (20 atoms, 36 k-points, spin-polarised): 31 s on 16 vCPUs (Intel Xeon).", "HSE06 DFPT permittivity and Born charges with their ground state (20 atoms, 36 k-points, further k-points of its own for the field's response, spin-polarised): 6.1 min on 32 vCPUs (Intel Xeon).", "Together these used 8.0 vCPU-hours."]}}